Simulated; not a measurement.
{"formula": "Tl2HgBe2F8", "space_group": "R-3m", "property": "band gap", "method": {"name": "HSE06, without phonons or spin–orbit coupling, but for the values that name the coupling", "program": "dft", "known_error": "In our tests on 150 semiconductors to which it gave 1 to 4 eV, HSE06 missed the measured gap by 0.3 eV on average, and was up to about 1 eV too narrow in ionic ones."}, "notes": ["The change that spin–orbit coupling makes to the gap is from HSE06 made self-consistent with it.", "In our tests on five halides of Tl or Pb, HSE06's gap with the coupling was 0.4 to 1.0 eV narrower than the measured one.", "Coordinates of k are in the reciprocal axes of the conventional cell."], "structure": {"cell": {"a": 5.323, "c": 21.931}, "sites": [["Tl", "6c", 0, 0, 0.2064], ["Hg", "3a", 0, 0, 0], ["Be", "6c", 0, 0, 0.3876], ["F", "6c", 0, 0, 0.3185], ["F", "18h", 0.1585, 0.8415, 0.588]], "relaxed_in": "r²SCAN+rVV10", "starting_structure": "a calculated one, made by putting other elements into a structure from the Materials Project or the Crystallography Open Database and relaxing it with the learned potential PET-OMat"}, "values": {"band_gap_eV": 3.87, "gap_type": "indirect", "valence_top_at": "Γ", "conduction_bottom_at": "zone-boundary point k = (0, 0, 1.5)", "least_direct_gap_eV": 3.93, "least_direct_gap_at": "Γ", "band_gap_with_spin_orbit_eV": 3.86, "least_direct_gap_with_spin_orbit_eV": 3.92}, "ground_state": {"method": "r²SCAN+rVV10", "program": "dft", "energy_above_hull_meV_per_atom": 2, "band_gap_eV": 3.1, "band_gap_with_spin_orbit_eV": 3.09, "magnetic_order": "none"}, "run_times": {"this_property": ["HSE06 single point with band energies, 2 runs (13 atoms): 10 s (36 k-points, bands at 3 k-points) and 22 s (25 k-points, bands at 2 k-points) on 16 vCPUs.", "HSE06+SOC single point with band energies (13 atoms, 25 k-points, bands at 2 k-points): 42 s on 16 vCPUs (AMD EPYC).", "Together these used 20 vCPU-minutes."]}}